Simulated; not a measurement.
{"formula": "KNa3MoO5", "space_group": "C2/m", "property": "band gap", "method": {"name": "HSE06, without phonons or spin–orbit coupling, but for the values that name the coupling", "program": "dft"}, "notes": ["Coordinates of k are in the reciprocal axes of the conventional cell."], "structure": {"cell": {"a": 8.934, "b": 7.439, "c": 9.015, "beta": 104.07}, "sites": [["K", "4g", 0, 0.2493, 0], ["Na", "4i", 0.3099, 0, 0.2275], ["Na", "8j", 0.097, 0.2455, 0.3875], ["Mo", "4i", 0.1913, 0, 0.7595], ["O", "4i", 0.0222, 0, 0.242], ["O", "4i", 0.2451, 0, 0.9659], ["O", "4i", 0.4023, 0, 0.7507], ["O", "8j", 0.1644, 0.2178, 0.6562]], "relaxed_in": "r²SCAN", "starting_structure": "a calculated one from the Open Quantum Materials Database"}, "values": {"band_gap_eV": 4.51, "gap_type": "direct", "valence_top_at": "zone-boundary point k = (0, 0, 0.5)", "conduction_bottom_at": "zone-boundary point k = (0, 0, 0.5)", "least_direct_gap_eV": 4.51, "band_gap_with_spin_orbit_eV": 4.5}, "ground_state": {"method": "r²SCAN", "program": "dft", "energy_above_hull_meV_per_atom": 0, "band_gap_eV": 3.43, "magnetic_order": "none"}, "notes_on_the_results": {"notes": ["The gap with spin–orbit coupling is HSE06's, less the 0.01 eV that the coupling takes from the gap in r²SCAN on this structure."], "on_the_method": {"known_error": "In our tests on 35 oxides of early transition metals to which it gave over 4 eV, HSE06's gap was always wider than the measured one, mostly an edge of absorption, by 1.0 eV on average."}}, "run_times": {"this_property": ["HSE06 single point with band energies (20 atoms, 18 k-points, bands at 7 k-points): 22 s on 16 vCPUs (Intel Xeon).", "r²SCAN+SOC single point with band energies (20 atoms, 30 k-points, with a search for the band edges over many further k-points): 23 s on 16 vCPUs (Intel Xeon).", "Together these used 12 vCPU-minutes.", "Of these, the runs added for a study of the band edges with spin–orbit coupling (methods run: r²SCAN+SOC) used 6.1 vCPU-minutes.", "A calculation may also rest on runs that weren't added for it."]}}